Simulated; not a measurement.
{"formula": "Cu5F8", "space_group": "C2/m", "property": "orbital make-up of the electronic states", "method": {"name": "r²SCAN+U (U = 3 eV on Cu), with Löwdin's projections of the states", "program": "our DFT code", "known_error": "In our tests on eleven compounds of Cr to Ni, VASP's U, which acts on other orbitals than our DFT code's, gave the d states 1 to 9 points more of the valence edge, in one made the lowest empty state another band's, and moved the d states' centre up by up to 0.4 eV and the anion's p down by up to 0.6 in the five where those were compared, while another choice of orbitals often changes a share by 10 to 60% of itself."}, "notes": ["Our DFT code projects the states on free atoms' orbitals, made orthogonal by Löwdin's method, and our own script averages over energy, so counts and shares are approximate.", "A shell's centre is the mean energy of the middle 80% of its filled states, over all its element's atoms, and its marks are the means around their 10% and 90% points. Its count includes its share of the bonds, so a formally empty shell has one too.", "What a shell has below the lowest energy that is counted, as in the 2s bands of N, O and F, is left out, so its count can be short.", "Energies are from the valence-band top, and states are counted down to −12 eV. A shell may have gaps between its marks, so its centre is a mean and needn't be a level. Weight in a distant band can pull a mark far out, and the centre too.", "The U lowers the filled states of the shell that it acts on and raises the empty ones, so these figures depend on its size.", "The shares of the highest filled and the lowest empty state are means over any states that are degenerate with them. Those within 0.3 eV can differ, since a flatter band nearby can outweigh that state.", "The rest of the states lies in shells that aren't named, such as most elements' outer s, or in no orbital, as between the atoms. Most metals' empty p shells aren't projected on, so their neighbours' counts and shares take in part of that weight.", "The remaining notes are on the crystal's structure and ground state.", "In our tests on five chlorides and bromides, the gap in r²SCAN with a U was up to 1.5 eV too narrow. We have tested no fluoride, whose gap may be several eV too narrow.", "r²SCAN+U can choose the wrong magnetic order, or give one to a crystal that really has none."], "caution": "The crystal's structure or ground state is in some doubt; see the notes after the results.", "values": {"filled_shells": {"Cu 3d": {"electrons_per_atom": 9.4, "centre_eV": -2.92, "lower_mark_eV": -6.5, "upper_mark_eV": -0.1}, "F 2p": {"electrons_per_atom": 5.7, "centre_eV": -5.13, "lower_mark_eV": -7.1, "upper_mark_eV": -2.9}}, "shares_within_0.3_eV_of_the_valence_band_top_percent": {"Cu 3d": 89, "F 2p": 10, "the rest": 1}, "shares_within_0.3_eV_of_the_conduction_band_bottom_percent": {"Cu 3d": 79, "F 2p": 18, "the rest": 2}, "shares_of_the_highest_filled_state_percent": {"Cu 3d": 85, "F 2p": 14, "the rest": 1}, "shares_of_the_lowest_empty_state_percent": {"Cu 3d": 81, "F 2p": 16, "the rest": 3}}, "structure": {"cell": {"a": 9.025, "b": 6.008, "c": 7.149, "beta": 126.73}, "sites": [["Cu", "2a", 0, 0, 0], ["Cu", "4h", 0, 0.2516, 0.5], ["Cu", "4i", 0.3464, 0, -0.0264], ["F", "4i", 0.1731, 0, 0.6206], ["F", "4i", 0.3273, 0, 0.3514], ["F", "8j", 0.0431, 0.2183, 0.8441]], "relaxed_in": "r²SCAN+U (U = 3 eV on Cu)", "starting_structure": "a calculated one from the Alexandria database"}, "ground_state": {"method": "r²SCAN+U", "program": "our DFT code", "energy_above_hull_meV_per_atom": 109, "magnetic_order": "antiferromagnetic", "kind_of_order_is_decided_in_this_method": false}, "notes_on_the_results": {"notes": ["The remaining notes are on the crystal's structure and ground state.", "The crystal's relaxation moved far from the starting structure.", "Started from a learned potential's guess instead, DFT relaxes the crystal into another form, with space group P-1 and 12.10 Å³ per atom, which is 11 meV per atom lower, and which the energy above the hull doesn't count.", "The lowest calculated mixture of competing phases rests on the fitted energy of Cu, with which that metal's compounds are usually off by 0.1 eV for each of its atoms, and seldom by over 0.3. Alloys and other metal-rich compounds of Cu are left out in r²SCAN+U, and one of them might lower the mixture.", "The magnetic order is undecided, since the lowest states are too close to rank with confidence.", "The gap depends on the order: in r²SCAN+U and on the same k-points, another state, with a net moment of 3.0 μB per formula unit, has a gap that is 0.13 eV narrower.", "The electrons with a U may settle in several states, and this is the lowest that a search found in this cell."]}, "run_times": {"this_property": ["Our DFT code, r²SCAN+U single point with density of states (26 atoms, 120 k-points, 594-point k-mesh for the density of states, spin-polarised): 3.2 min on 16 vCPUs (AMD EPYC)."]}}